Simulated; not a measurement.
{"formula": "BaTe2", "space_group": "C2/m", "property": "spin–orbit splittings at the band edges", "method": {"name": "r²SCAN with spin–orbit coupling", "program": "dft", "known_error": "In our tests on 11 semiconductors with no atom heavier than tellurium, r²SCAN's split-off energies were typically 5% under the measured ones (in Carrier and Wei, arXiv:cond-mat/0403409), while its gaps are usually too narrow, and its spin splittings have had only one test against measurement (Sakano et al., arXiv:1205.3005)."}, "notes": ["The bands, and so the gap, were made self-consistent with spin–orbit coupling, with no atom moved.", "The crystal has an inversion, which with time reversal keeps every level twofold, so no band's spins are split.", "Coordinates of k are in the reciprocal axes of the conventional cell."], "caution": "The crystal's structure or ground state is in some doubt; see the notes after the results.", "values": {"r²SCAN_gap_without_the_coupling_eV": 0.27, "r²SCAN_gap_with_the_coupling_eV": 0.26, "valence_top_at": "zone-boundary point k = (1, 0, −0.5)", "conduction_bottom_at": "zone-boundary point k = (1, 0, 0)", "valence_spin_splitting_meV": 0, "valence_spin_splitting_coefficient_α_eV_Å": 0, "conduction_spin_splitting_meV": 0, "conduction_spin_splitting_coefficient_α_eV_Å": 0}, "structure": {"cell": {"a": 11.308, "b": 4.654, "c": 4.674, "beta": 102.36}, "sites": [["Ba", "2a", 0, 0, 0], ["Te", "4i", 0.3723, 0, 0.4537]], "relaxed_in": "r²SCAN+rVV10", "starting_structure": "a calculated one from the Alexandria database"}, "ground_state": {"method": "r²SCAN+rVV10", "program": "dft", "energy_above_hull_meV_per_atom": 85, "magnetic_order": "none"}, "notes_on_the_results": {"notes": ["Without the coupling, neither edge is a threefold level that lies clear of the other bands, so no split-off energy is given.", "The remaining notes are on the crystal's structure and ground state.", "The crystal lies 85 meV per atom above another structure of this formula, one from the Materials Project in space group I4/mcm.", "In r²SCAN+rVV10, a gap as narrow as this crystal's is often half the real one, or less."]}, "run_times": {"this_property": ["r²SCAN single point, 2 runs (3 atoms): 6 s (75 k-points) and 22 s (360 k-points) on 4 vCPUs (Intel Xeon).", "r²SCAN single point with band energies, 2 runs (3 atoms, 216 k-points): 12 s (bands at 265 k-points) and 12 s (bands at 21 k-points) on 4 vCPUs (AMD EPYC).", "r²SCAN+SOC single point with band energies (3 atoms, 120 k-points, with a search for the band edges over many further k-points): 7 s on 16 vCPUs (Intel Xeon).", "Together these used 5.3 vCPU-minutes."]}}